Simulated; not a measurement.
{"formula": "Sc8Fe2Rh", "space_group": "C2/m", "property": "magnetic ground state among collinear orders", "method": {"name": "r²SCAN", "program": "dft", "known_error": "On metals of V to Ni other than oxides and halides in our tests, it told rightly whether a magnet has a net moment or is an antiferromagnet in 82 of 96, made strong magnets' net moments 14% too large on average, and gave moments to 13 of 22 that have no magnetic order. Its competing phases and elements may have used any of our builds. Put on one zero, their energies agreed within 0.13 meV per atom in nine of ten, but about one magnetic run in fifty ended in another state."}, "notes": ["The moments are spins alone, and a site's is that within a sphere whose radius is about 0.4 of its atom's shortest bond.", "A label such as Sc2 counts that element's sites, in the structure's order.", "r²SCAN puts the magnetic metals Cr, Fe and Co too low in energy beside many of their compounds, so one that has been made can seem unstable, most of all where that element is among its competing phases.", "Plain r²SCAN's moments in the antiferromagnetic metals that we tested were about right where the measured ones are large, but 1 to 2 μB too high where those are about 2 μB or less. Plain r²SCAN also gives moments, small or large, to many metals that have no magnetic order."], "caution": "Some of these results are doubtful; see the notes after them.", "structure": {"cell": {"a": 7.854, "b": 11.695, "c": 5.188, "beta": 108.54}, "sites": [["Sc", "4g", 0, 0.2167, 0], ["Sc", "4i", 0.3627, 0, 0.1867], ["Sc", "8j", 0.2022, 0.131, 0.5995], ["Fe", "4h", 0, 0.3134, 0.5], ["Rh", "2a", 0, 0, 0]], "relaxed_in": "r²SCAN", "starting_structure": "a calculated one from the Alexandria database"}, "values": {"magnetic_order": "antiferromagnetic", "kind_of_order_is_decided_in_this_method": true, "net_moment_μB_per_formula_unit": 0.0, "site_moments_μB": {"Sc2": [0.23, -0.23], "Sc3": [0.23, -0.23], "Fe": [1.9, -1.9]}, "list_of_orders": [{"order": "the ground state's order (spins opposed in none of the Fe–Fe pairs at 4.21 Å, none at 4.32 Å and all at 5.20 Å)", "energy_meV_per_magnetic_atom": -28}, {"order": "spins opposed in half of the Fe–Fe pairs at 4.21 Å, none at 4.32 Å and all at 5.20 Å", "energy_meV_per_magnetic_atom": -27}, {"order": "spins opposed in none of the Fe–Fe pairs at 4.21 Å, all at 4.32 Å and all at 5.20 Å", "energy_meV_per_magnetic_atom": -25}, {"order": "spins opposed in half of the Fe–Fe pairs at 4.21 Å, all at 4.32 Å and all at 5.20 Å", "energy_meV_per_magnetic_atom": -23}, {"order": "spins opposed in all of the Fe–Fe pairs at 4.21 Å, none at 4.32 Å and all at 5.20 Å", "energy_meV_per_magnetic_atom": -15.2}, {"order": "parallel spins on Fe", "energy_meV_per_magnetic_atom": 0}]}, "ground_state": {"method": "r²SCAN", "program": "dft", "energy_above_hull_meV_per_atom": 154}, "notes_on_the_results": {"notes": ["By their coarse meshes of k-points, the list's energies can be several meV off.", "Spins are parallel out to 4.36 Å, and opposed in all of the Fe–Fe pairs at 5.19 Å and in all at 5.62 Å. The spins form alternating (001) layers, 4.9 Å apart.", "This is the lowest state found from 18 collinear starts. The list's distances and energies, per Fe, are from rougher runs with fewer k-points, on the structure relaxed from parallel spins. With the two compared states relaxed and with the full k-points, this state lies 30 meV per Fe below the state whose large Fe spins are parallel. The list leaves out further states, from −9.9 up."]}}